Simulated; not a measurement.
{"step": "MoO2(CH3)Cl* + H* → MoO2Cl* + CH4*", "face": "Mo(111)", "about": "Part of a network of reactions for the thermal atomic layer deposition of Mo on itself. The slab was cut from the crystal at rev-vdW-DF2's lattice (a = 3.149 Å), and is 9.7 Å thick, with its lowest 50% of atoms held. In rev-vdW-DF2 its surface energy is 8% above that of the lowest face that was tried, (110). In rev-vdW-DF2's tests of this slab with Cl, CO and an adatom, a finer k-mesh than the energies' moved an energy of adsorption by up to 0.03 eV (1.5%), a wider cell (where the site was the same) by 0.010 eV (0.6%), and more held layers by 0.06 eV (3.7%), where the percentages are of those energies' mean size.", "method": "Plane-wave PAW DFT in our DFT code. rev-vdW-DF2 made the structures and vibrations, from starts that learned potentials proposed, and r²SCAN+rVV10, optB88-vdW and RPBE are single points on those structures. optB88-vdW is close kin to rev-vdW-DF2, so their agreement shows little, and RPBE has no dispersion, so it binds large fragments too weakly. A star marks what is adsorbed. Each fragment is alone in its cell on a clean face, where a film that grows is crowded and rough. Energies are electronic, with no zero-point energy unless they say so. The slab is Mo84, with its lowest 42 atoms held, in a cell of 1.20 nm² by 27.5 Å, with a dipole correction. Its k-mesh is 2×2 shifted for structures and 3×3 shifted for energies, which are extrapolated from a Gaussian smearing of 0.2 eV. Each energy had a search for lower electronic states. rev-vdW-DF2's also tested for a magnet, and the other methods have spin only where it found one. Wavenumbers are with the slab held still, so by the reduced mass the stretch of a bond to one of its atoms is too low, by up to about half where that atom is much the lighter. Reactants and products are each at their lowest found, and apart, from runs that aren't among those timed here. Atoms count as bonded within 1.22 times the sum of their covalent radii plus 0.1 Å, and hollows of different stacking aren't told apart.", "search": "The learned potential PET-MAD began 18 scans and 40 guesses with the bonds half made, and refined the lowest, which it also tried at 24 other places. Another learned potential climbed from 32 copies of the lowest tops. DFT tried 2 of the lowest paths, and a lower one may exist. Moves between sites and conformers are taken to be faster than the step. One calculator jumped between all these structures, which is the likely cause of any warning on its trajectory's energy.", "known_errors": ["Against 15 barriers of small molecules on Ru, Rh, Ir and NiAl, derived from measurements (three are those of functionals that match molecular beams, one of them RPBE), the mean absolute error was 0.41 eV (46% of the mean size) in rev-vdW-DF2, 0.50 (55%) in r²SCAN+rVV10, 0.35 (39%) in optB88-vdW and 0.16 (18%) in RPBE. On average rev-vdW-DF2 put the 7 from the gas 0.56 eV (77%) too low, the 5 splittings on the surface 0.29 eV (31%) too low and the 3 recombinations 0.28 eV (22%) too high. In rev-vdW-DF2, 29 differences between them of over 0.2 eV (0.87 on average) were 58% off, and 86% had the right sign. So rev-vdW-DF2 missed our pass mark (0.2 eV and 25%, with differences under 50% off and 85% right in sign). RPBE met it. Trends between faces are barely tested. No measured case had a halogen, a precursor or a large ligand, or was on Mo or a silicide.", "In all 26 whole reactions that were checked against tabulated enthalpies (of metal halides, carbonyls and RuO₄), all four methods put the way from the gaseous precursor to the film too far uphill, by a mean 1.6 to 1.9 eV a molecule (47% to 57% of the mean size). Their spread doesn't show this error, and how it's shared among the steps is unknown.", "A random 162 steps were searched again on PET-MAD alone, about three times as hard and from another seed. In rev-vdW-DF2 its top was over 0.1 eV lower (about 14% of a typical barrier) in 24, and that much higher in 11. Only 10 of the lower ones were converged saddles that lead to the products, and those were at most 0.5 eV lower.", "As a test of the program alone, VASP made r²SCAN+rVV10 single points on the same structures for 1099 steps of smaller fragments without spin. Its barriers differed from our DFT code's by a mean 0.004 eV (0.6% of their mean size), and by at most 0.03."], "outcome": "The top is a saddle that was converged on DFT's forces, with a negative curvature along its mode. DFT relaxations from its two sides gave the structures before and after it. Those could stop at 0.05 eV/Å, so either may be a shelf and no true minimum.", "top_above_the_reactants_eV": {"rev-vdW-DF2": 0.89, "r²SCAN+rVV10": 1.01, "optB88-vdW": 0.87, "RPBE": 0.72, "range": "0.29 eV, 33% of their mean size (0.14 eV without RPBE)"}, "reaction_energy_eV": {"rev-vdW-DF2": 0.03, "r²SCAN+rVV10": 0.11, "optB88-vdW": -0.04, "RPBE": -0.33, "range": "0.44 eV, 345% of their mean size (0.15 eV without RPBE)", "signs": "differ"}, "rates": {"about": "By transition-state theory, at kT/h over the highest in free energy of the top and the two sides, with no tunnelling, diffusion or count of equivalent paths. Where two fragments meet, a constant is per site, and is to be multiplied by both coverages. The adsorbate's atoms vibrate harmonically on a rigid slab, with imaginary modes and those under 50 cm⁻¹ raised to that, which understates the entropy of what is loosely bound.", "°C": [200, 300, 400], "forward": {"rev-vdW-DF2_zero_point_change_to_the_top_eV": 0.02, "rev-vdW-DF2_prefactor_over_the_top_at_300_°C_per_s": "3.8e+13", "log10_rate_constant_per_s": {"rev-vdW-DF2": [3.8, 5.6, 6.8], "r²SCAN+rVV10": [2.5, 4.5, 5.9], "optB88-vdW": [4.0, 5.8, 7.0], "RPBE": [5.7, 7.1, 8.1], "range": [3.2, 2.6, 2.2], "range_without_RPBE": [1.5, 1.3, 1.1]}}, "backward": {"rev-vdW-DF2_zero_point_change_to_the_top_eV": -0.13, "rev-vdW-DF2_prefactor_over_the_top_at_300_°C_per_s": "1.1e+11", "log10_rate_constant_per_s": {"rev-vdW-DF2": [3.4, 4.7, 5.6], "r²SCAN+rVV10": [2.8, 4.3, 5.3], "optB88-vdW": [2.7, 4.2, 5.2], "RPBE": [1.3, 3.0, 4.2], "range": [2.1, 1.7, 1.4], "range_without_RPBE": [0.7, 0.5, 0.4]}}}, "in_rev-vdW-DF2": {"apart": {"MoO2(CH3)Cl*": "Mo to 7 Mo; C to 2 Mo; Cl to 1 Mo; O to 2 Mo (×2)", "H*": "H to 2 Mo", "MoO2Cl*": "Mo to 7 Mo; Cl to 1 Mo; O to 2 Mo (×2)", "CH4*": "no bond to the slab"}, "along_the_path": {"before": {"eV_against_the_top_on_the_structures_mesh": -0.44, "parting_Mo1–C2_Å": 2.21, "forming_C2–H9_Å": 2.39, "bonded": "Mo to 7 Mo; Cl to 1 Mo; O to 2 Mo (×2); H to 2 Mo"}, "top": {"eV_against_the_top_on_the_structures_mesh": 0.0, "parting_Mo1–C2_Å": 2.33, "forming_C2–H9_Å": 1.58, "bonded": "Mo to 7 Mo; Cl to 1 Mo; O to 2 Mo (×2)"}, "after": {"eV_against_the_top_on_the_structures_mesh": -0.81, "parting_Mo1–C2_Å": 3.2, "forming_C2–H9_Å": 1.11, "bonded": "Mo to 7 Mo; Cl to 1 Mo; O to 2 Mo (×2)"}}, "at_the_top": {"bonds_to_the_slab_Å": {"Mo1–Mo(s)": [2.58, 2.82, 2.84, 2.85, 3.01, 3.01, 3.15], "Cl6–Mo(s)": [2.38], "O7–Mo(s)": [2.01, 2.08], "O8–Mo(s)": [2.02, 2.08]}, "own_bonds_Å": {"Mo1–C2": 2.33, "C2–H3": 1.1, "C2–H4": 1.1, "C2–H5": 1.1, "Mo1–Cl6": 2.59, "Mo1–O7": 2.05, "Mo1–O8": 2.05, "Mo1–H9": 1.82}, "bader_charge_e": -1.97, "bader_charges_e": {"Mo1": 1.06, "C2": -0.27, "H3": 0.01, "H4": 0.03, "H5": 0.04, "Cl6": -0.55, "O7": -1.07, "O8": -1.07, "H9": -0.15}, "work_function_eV": {"clean": 4.27, "with_it": 4.51}, "d_band_centre_of_the_bonded_atoms_when_clean_eV": -0.17, "largest_move_of_a_slab_atom_Å": 0.28, "wavenumbers_cm-1": "1032i 87 90 108 120 156 160 172 204 254 280 349 365 395 399 414 515 529 732 803 1156 1370 1408 1599 2940 3030 3047", "structure_Å": "Mo1 0.00 0.00 1.03; C2 0.47 -1.23 2.96; H3 0.76 -2.27 3.11; H4 1.23 -0.57 3.40; H5 -0.51 -1.07 3.42; Cl6 -0.71 2.02 2.48; O7 -1.98 -0.47 1.22; O8 1.84 0.88 1.22; H9 0.66 -1.64 1.44; Mo(s) 0.01 -0.05 -1.55; Mo(s) 1.70 1.88 -0.59; Mo(s) -2.50 0.42 -0.59; Mo(s) 0.86 -2.52 -0.66; Mo(s) -1.66 -2.09 0.07; Mo(s) -0.89 2.56 0.16; Mo(s) 2.58 -0.61 0.07"}}, "run_times": ["a search for a fragment's poses with the learned potential PET-MAD (92 atoms): 966 s on 16 vCPUs (Intel Xeon).", "a search for a step's saddles with the learned potential PET-MAD (93 atoms): 1,765 s on 16 vCPUs (AMD EPYC).", "rev-vdW-DF2 search for a saddle and its ends in our DFT code, with the learned potential PET-MAD choosing the steps (93 atoms): 1,205 s on 16 vCPUs (Intel Xeon).", "rev-vdW-DF2 relaxation of a slab in our DFT code (84 atoms): 71 s on 16 vCPUs (Intel Xeon).", "rev-vdW-DF2 single point on a slab in our DFT code, with a search for lower electronic states, 3 runs (84 to 93 atoms): 73 to 763 s each on 16 vCPUs (AMD EPYC, Intel Xeon).", "r²SCAN+rVV10 single point on a slab in our DFT code, with a search for lower electronic states, 2 runs (84 to 93 atoms): 220 to 413 s each on 16 vCPUs (AMD EPYC, Intel Xeon).", "optB88-vdW single point on a slab in our DFT code, with a search for lower electronic states, 2 runs (84 to 93 atoms): 70 to 330 s each on 16 vCPUs (AMD EPYC, Intel Xeon).", "RPBE single point on a slab in our DFT code, with a search for lower electronic states, 2 runs (84 to 93 atoms): 80 to 384 s each on 16 vCPUs (AMD EPYC, Intel Xeon).", "searches for saddles and their ends with a learned potential, and not DFT (93 atoms): 27 s on one shared H100.", "rev-vdW-DF2 force constants of an adsorbate by finite differences in our DFT code, 2 runs (93 atoms): 639 s each on 16 vCPUs (AMD EPYC)."]}